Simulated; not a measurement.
{"formula": "C7H7NO2", "space_group": "P2_1", "property": "effective masses", "method": {"name": "r²SCAN+rVV10 without spin–orbit coupling or phonons, as the bare bands' conductivity masses, averaged over each edge's carriers at 300 K", "program": "The DFT code and BoltzTraP2 26.3.1"}, "notes": ["A carrier's mass is the harmonic mean over directions.", "The distance to the next band is the least at one k-point, among the states within 0.1 eV of the edge.", "Values are capped at 50 mₑ. A heavier mass is only rough, and the interpolation's noise can make it far too light.", "Coordinates of k are in the reciprocal axes of the conventional cell.", "The remaining notes are on the crystal's structure and ground state.", "In a crystal of molecules, the gap in r²SCAN+rVV10 was typically 35 to 45% narrower than by G₀W₀ in our tests."], "caution": "Some of these results are doubtful; see the notes after them.", "values": {"electron_mass_mₑ": 3.0, "electron_masses_by_direction_mₑ": {"along b": 2.0, "normal to the ab plane": 2.5, "along a": 13}, "electron_density_of_states_mass_mₑ": 5.0, "effective_density_of_conduction_states_at_300_K_per_cm3": 2.8e+20, "conduction_bottom_at": "near k = (0.06, 0, 0.45)", "distance_to_the_next_conduction_band_eV": 0.0, "hole_mass_mₑ": 4.1, "hole_masses_by_direction_mₑ": {"along b": 1.5, "at 3° from c": 14, "at 3° from the normal to the bc plane": "over 50"}, "hole_density_of_states_mass_mₑ": 11, "effective_density_of_valence_states_at_300_K_per_cm3": 9e+20, "valence_top_at": "near k = (0.25, 0, −0.07)", "distance_to_the_next_valence_band_eV": 0.01}, "structure": {"cell": {"a": 3.672, "b": 13.637, "c": 5.926, "beta": 92.68}, "sites": [["C", "2a", 0.0011, 0, 0.4578], ["C", "2a", 0.0875, 0.6778, 0.4679], ["C", "2a", 0.1286, 0.581, 0.3989], ["C", "2a", 0.2803, 0.5649, 0.1913], ["C", "2a", 0.3351, 0.7388, 0.1447], ["C", "2a", 0.3843, 0.6442, 0.0638], ["C", "2a", 0.4452, 0.8268, 0.0157], ["H", "2a", 0.0333, 0.1936, 0.3722], ["H", "2a", 0.0636, 0.8576, 0.45], ["H", "2a", 0.2086, 0.8714, 0.9648], ["H", "2a", 0.3158, 0.491, 0.1304], ["H", "2a", 0.4148, 0.3064, 0.1355], ["H", "2a", 0.3783, 0.3737, 0.8774], ["H", "2a", 0.5079, 0.632, 0.9039], ["O", "2a", 0.048, 0.4124, 0.4538], ["O", "2a", 0.1434, 0.0145, 0.2787], ["N", "2a", 0.1864, 0.7543, 0.3456]], "relaxed_in": "r²SCAN+rVV10", "starting_structure": "a measured one from the Crystallography Open Database"}, "ground_state": {"method": "r²SCAN+rVV10", "program": "dft", "energy_above_hull_meV_per_atom": 169, "magnetic_order": "none"}, "notes_on_the_results": {"notes": ["Holes, whose edge lies at a point near k = (0.25, 0, −0.07): 1.53 mₑ along b, 14.5 at 3° from c and 96 at 3° from the normal to the bc plane, with a harmonic mean of 4.09. Their density-of-states mass, with all bands and valleys, is 10.9 mₑ. At the edge's own wavevector, the next band lies 0.21 eV lower. Among the states within 0.1 eV of the edge, that vertical distance falls to about 0.01 eV.", "HSE06 puts the conduction bottom at zone-boundary point k = (0, 0, 0.5), so the electrons' masses may differ from these.", "HSE06 puts the valence top near k = (0.4, 0, −0.5), so the holes' masses may differ from these.", "The remaining notes are on the crystal's structure and ground state.", "Its volume ends 8% smaller than in the measured structure from which it began. The calculation leaves out thermal and zero-point expansion."], "on_the_method": {"known_error": "We have no test on crystals of molecules or on bands as narrow as its electrons' and holes', whose masses depend strongly on the functional, and whose real carriers often hop as small polarons."}}, "run_times": {"this_property": ["r²SCAN+rVV10 single point with band energies, 7 runs (34 atoms, 30 k-points): from 6 s (bands at 2 k-points) to 44 s (bands at 259 k-points) on 16 vCPUs (AMD EPYC), summing to 2.9 min.", "BoltzTraP2, band interpolation and Boltzmann transport (34 atoms, 8 bands, 676 irreducible k-points): 22 s on 4 vCPUs (AMD EPYC).", "Together these used 48 vCPU-minutes."]}}